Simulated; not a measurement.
{"formula": "ZrOS", "space_group": "P2_13", "property": "shifts of the vibrations at Γ with pressure", "method": {"name": "harmonic modes at Γ, from force constants by perturbation theory in r²SCAN, in cells with 2% less and more volume, with the shape and atoms relaxed", "program": "The DFT code, with our own scripts for the modes and their slopes", "known_error": "In our tests on 14 insulators without moments, half of 62 measured slopes, all under 10 cm⁻¹ per GPa, were met within 0.4, and nine in ten within 1.1."}, "notes": ["A Grüneisen parameter is −d ln ν/d ln V, and a slope is that times the frequency over the bulk modulus, both at zero pressure and 0 K.", "In our tests, two codes' Grüneisen parameters differed by up to 0.15 for lines above 170 cm⁻¹, and mostly by up to 0.4 for those from 90 to 150, and none under 90 was compared. For a line near 90 cm⁻¹ that pressure softens fast, they were −5.9 and −4.4.", "Polar modes are taken at their transverse frequencies.", "The remaining notes are on the crystal's structure and ground state.", "The gap in r²SCAN is typically 20 to 30% too narrow, by our tests."], "values": {"highest_mode_slope_cm-1_per_GPa": 5.6, "highest_mode_gruneisen_parameter": 1.38, "least_gruneisen_parameter_of_modes_from_50_cm-1": -0.06, "modes": [{"frequency_cm-1": 142, "symmetry": "E", "allowed_in": "Raman", "gruneisen_parameter": 0.9, "slope_cm-1_per_GPa": 0.9, "kinetic_energy_and_motion": "Zr 92%"}, {"frequency_cm-1": 164, "symmetry": "A", "allowed_in": "Raman", "gruneisen_parameter": 1.5, "slope_cm-1_per_GPa": 1.7, "kinetic_energy_and_motion": "Zr 86%"}, {"frequency_cm-1": 177, "symmetry": "T", "allowed_in": "Raman and infrared", "gruneisen_parameter": 1.15, "slope_cm-1_per_GPa": 1.4, "kinetic_energy_and_motion": "Zr 92%"}, {"frequency_cm-1": 217, "symmetry": "T", "allowed_in": "Raman and infrared", "gruneisen_parameter": 0.4, "slope_cm-1_per_GPa": 0.6, "kinetic_energy_and_motion": "O 45%, S 41%"}, {"frequency_cm-1": 247, "symmetry": "T", "allowed_in": "Raman and infrared", "gruneisen_parameter": 2.01, "slope_cm-1_per_GPa": 3.5, "kinetic_energy_and_motion": "S 85%"}, {"frequency_cm-1": 248, "symmetry": "E", "allowed_in": "Raman", "gruneisen_parameter": 2.09, "slope_cm-1_per_GPa": 3.6, "kinetic_energy_and_motion": "S 95%"}, {"frequency_cm-1": 255, "symmetry": "A", "allowed_in": "Raman", "gruneisen_parameter": -0.06, "slope_cm-1_per_GPa": -0.1, "kinetic_energy_and_motion": "O 52%, S 35%"}, {"frequency_cm-1": 273, "symmetry": "T", "allowed_in": "Raman and infrared", "gruneisen_parameter": 1.01, "slope_cm-1_per_GPa": 1.9, "kinetic_energy_and_motion": "Zr 54%, S 43%"}, {"frequency_cm-1": 293, "symmetry": "T", "allowed_in": "Raman and infrared", "gruneisen_parameter": 1.16, "slope_cm-1_per_GPa": 2.4, "kinetic_energy_and_motion": "S 50%, Zr 47%"}, {"frequency_cm-1": 311, "symmetry": "A", "allowed_in": "Raman", "gruneisen_parameter": 0.16, "slope_cm-1_per_GPa": 0.3, "kinetic_energy_and_motion": "S 54%, O 44%"}, {"frequency_cm-1": 361, "symmetry": "T", "allowed_in": "Raman and infrared", "gruneisen_parameter": 0.72, "slope_cm-1_per_GPa": 1.8, "kinetic_energy_and_motion": "O 46%, S 40%"}, {"frequency_cm-1": 494, "symmetry": "E", "allowed_in": "Raman", "gruneisen_parameter": 1.87, "slope_cm-1_per_GPa": 6.5, "kinetic_energy_and_motion": "O 91%; stretches Zr–O"}, {"frequency_cm-1": 503, "symmetry": "T", "allowed_in": "Raman and infrared", "gruneisen_parameter": 1.79, "slope_cm-1_per_GPa": 6.3, "kinetic_energy_and_motion": "O 91%; stretches Zr–O"}, {"frequency_cm-1": 579, "symmetry": "T", "allowed_in": "Raman and infrared", "gruneisen_parameter": 1.38, "slope_cm-1_per_GPa": 5.6, "kinetic_energy_and_motion": "O 91%; stretches Zr–O"}], "bulk_modulus_GPa": 143}, "structure": {"cell": {"a": 5.723}, "sites": [["Zr", "4a", 0.3213, 0.3213, 0.3213], ["O", "4a", 0.905, 0.905, 0.905], ["S", "4a", 0.5821, 0.5821, 0.5821]], "relaxed_in": "r²SCAN", "starting_structure": "a measured one from the Crystallography Open Database"}, "ground_state": {"method": "r²SCAN", "program": "dft", "energy_above_hull_meV_per_atom": 0, "magnetic_order": "none"}, "notes_on_the_results": {"notes": ["A separate calculation of its harmonic spectrum, by frozen waves, found no imaginary mode at its own wavevectors.", "The remaining notes are on the crystal's structure and ground state.", "An estimate puts this formula's other structure higher. It rests on a stored DFT result in the DFT code's r²SCAN+rVV10, shifted by a fit to the scale of the DFT code's r²SCAN. Only the shift depends on a structure that a learned potential relaxed."]}, "run_times": {"this_property": ["r²SCAN relaxation in a fixed cell, 3 runs (12 atoms, 250 k-points): from 4 s (2 steps) to 9 s (4 steps) on 16 vCPUs (AMD EPYC), summing to 22 s.", "r²SCAN DFPT Γ-point phonons with their ground state, 3 runs (12 atoms, 54 k-points): 10 to 17 s each on 16 vCPUs, summing to 43 s.", "Together these used 17 vCPU-minutes."]}}